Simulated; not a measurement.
{"formula": "Ba2ScHO3", "space_group": "P4/nmm", "property": "spin–orbit splittings at the band edges", "method": {"name": "r²SCAN with spin–orbit coupling", "program": "dft", "known_error": "In our tests on 11 semiconductors with no atom heavier than tellurium, r²SCAN's split-off energies were typically 5% under the measured ones (in Carrier and Wei, arXiv:cond-mat/0403409), while its gaps are usually too narrow, and its spin splittings have had only one test against measurement (Sakano et al., arXiv:1205.3005)."}, "notes": ["The bands, and so the gap, were made self-consistent with spin–orbit coupling, with no atom moved.", "The crystal has an inversion, which with time reversal keeps every level twofold, so no band's spins are split.", "Coordinates of k are in the reciprocal axes of the conventional cell.", "The remaining notes are on the crystal's structure and ground state.", "The gap in r²SCAN is typically 20 to 30% too narrow, by our tests."], "values": {"r²SCAN_gap_without_the_coupling_eV": 3.99, "r²SCAN_gap_with_the_coupling_eV": 3.98, "valence_top_at": "near k = (0.21, 0, 0.5)", "conduction_bottom_at": "Γ", "valence_spin_splitting_meV": 0, "valence_spin_splitting_coefficient_α_eV_Å": 0, "conduction_spin_splitting_meV": 0, "conduction_spin_splitting_coefficient_α_eV_Å": 0}, "structure": {"origin_choice": 2, "cell": {"a": 4.147, "c": 13.879}, "sites": [["Ba", "2c", 0.25, 0.25, 0.1024], ["Ba", "2c", 0.25, 0.25, 0.374], ["Sc", "2c", 0.25, 0.25, 0.7684], ["O", "2c", 0.25, 0.25, 0.9122], ["O", "4f", 0.75, 0.25, 0.2529], ["H", "2c", 0.25, 0.25, 0.5832]], "relaxed_in": "r²SCAN", "starting_structure": "a guess, made by putting other elements into another crystal's structure, and relaxing or resizing it with learned potentials"}, "ground_state": {"method": "r²SCAN", "program": "dft", "energy_above_hull_meV_per_atom": 0, "magnetic_order": "none"}, "notes_on_the_results": {"notes": ["Without the coupling, neither edge is a threefold level that lies clear of the other bands, so no split-off energy is given."]}, "run_times": {"this_property": ["r²SCAN+SOC single point with band energies (14 atoms, 36 k-points, with a search for the band edges over many further k-points): 12 s on 16 vCPUs (AMD EPYC)."]}}